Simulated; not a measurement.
{"material": "amorphous SiO₂/largely crystalline HfO₂ with an oxide layer of 75% Ca and 25% Li", "family": "dipole layers between amorphous silica and largely crystalline hafnia", "design": {"dopant": "Ca", "codopant": "Li", "share": 25}, "added_cations_1e14_per_cm2": {"Ca": 5.44, "Li": 1.81}, "method": "Learned potentials made this structure. NEP89 quenched the two films, and PET-MAD relaxed them, and then, with every mass set to 25 u, melted the middle of the stack at 5000 K, held it at 3200 K for 4.5 ps, cooled it to 1400 K in 9 ps and then to 100 K, and relaxed it. r²SCAN at 500 eV (PAW, Γ point, dipole correction) then relaxed it for up to 12 steps, towards 0.12 eV/Å. Atoms tagged 0 stayed where the potentials put them, and those tagged 2 moved as one body. The undoped stacks' and crystalline oxides' values were calculated beforehand in the DFT code, with the same PAW files. A threshold shift is the vacuum step of a blank, which is the same stack with a layer of HfO₂, less this stack's.", "check_against_measurements": "This method missed its check: for six elements, differences between mean shifts were 0.32 V off, where 0.25 was allowed and predicting no change gives 0.44. That supports a large change's direction, and not its size. The other quantities are unchecked. No measured shift was compared for Ca. No measured shift was compared for Li.", "limits": "There is no silicon channel, gate metal or fixed charge, and the layer was put at the interface by hand. The potentials have no explicit long-range electrostatics. PET-MAD's energies favour large dipoles more than r²SCAN's do, so it probably exaggerates differences between layers. The slab's free faces can set its gap. The melt's height is fixed by an assumed volume for each oxide, which the added thickness mostly repeats.", "note": "This is one small glass. Its step scatters from glass to glass by 0.6 to 1.2 V, depending on the layer, so only the mean of many is a prediction. A state's shares are as the DFT code divides it among the atoms, and another division would give other shares.", "zero_of_the_shifts": "The blank only adds HfO₂ to HfO₂, which should shift nothing, yet its vacuum step lies 0.26 ± 0.05 V from that of the stack with no layer, for an unknown cause. So the zero of these shifts is unsure by about that much, and those from the blank were mostly more negative than the measured ones.", "threshold_shift_of_all_cells_V": {"mean": -0.834, "standard_error": 0.082, "cells": 124, "mean_from_the_stack_with_no_layer": -0.563}, "r2SCAN": {"vacuum_step_hafnia_less_silica_eV": -1.015, "slab_gap_eV": 4.227, "highest_filled_state_shares": {"Si": 0.0, "O": 0.95, "Hf": 0.05, "Ca": 0.0, "Li": 0.0}, "lowest_empty_state_shares": {"Si": 0.01, "O": 0.42, "Hf": 0.56, "Ca": 0.02, "Li": 0.0}, "threshold_shift_V": -0.493, "largest_force_left_eV_per_angstrom": 0.075, "dopants": {"Ca": {"effective_coordination_number": 4.64, "oxygen_bond_angstrom": 2.337, "share_of_its_oxygens_on_Si": 0.57, "share_of_its_oxygens_on_Hf": 0.57}, "Li": {"effective_coordination_number": 3.01, "oxygen_bond_angstrom": 1.957, "share_of_its_oxygens_on_Si": 1.0, "share_of_its_oxygens_on_Hf": 0.14}}, "Si_O_Si_bridges": 40, "oxygens_on_one_Si": 16, "O_O_bonds": 0}, "structure_from_the_learned_potentials": {"cell_angstrom": [10.5, 10.5, 29.0], "elements": "Si O O O O O O Si O Si O O Si O Si Si O O O O O O O Si O Si Si Si O Si O O Si O Si O O O Si Si O O O O O O Si Si O O O O O O Si Si O O O O O Si Si O O O O Si O Si O Si O Hf Hf O Hf Hf Hf O O Hf Hf O O Hf Hf O Hf O O O O O O O Hf O Hf Hf O O O Hf O O O O O O Hf O O Hf O O O Hf O O O Hf O O O Hf O Hf O O O O O O O Hf Hf O Hf Hf O O O O Ca Ca O O Ca O Ca O Ca Ca Li O O O Li", "tags": "000101010101000101100110101010011100000101101001111000110010110010111110122221212221221211212122211112212211221111111222222112211121212112212111111111111111111", "positions_angstrom": [[4.192, 7.309, 6.576], [10.113, 2.678, 7.252], [5.676, 0.878, 5.454], [8.478, 6.775, 12.501], [7.445, 2.252, 6.96], [4.018, 7.927, 12.445], [2.158, 2.069, 6.731], [5.198, 9.033, 11.87], [2.629, 6.923, 6.349], [9.767, 4.084, 13.38], [1.363, 6.406, 8.677], [2.028, 7.125, 11.063], [7.486, 5.762, 8.911], [6.693, 7.176, 8.798], [5.198, 10.013, 6.274], [7.898, 0.46, 10.013], [8.448, 8.192, 6.71], [7.758, 5.271, 10.405], [10.409, 8.312, 15.819], [10.499, 6.681, 6.309], [5.989, 3.708, 5.587], [3.965, 2.416, 10.754], [0.64, 8.913, 9.81], [3.377, 1.341, 7.527], [0.083, 0.427, 15.27], [1.363, 6.176, 7.049], [6.912, 3.185, 13.375], [5.959, 2.256, 6.337], [4.544, 0.052, 11.935], [1.162, 3.162, 7.413], [6.44, 9.789, 7.295], [9.859, 4.605, 11.863], [0.897, 7.367, 9.905], [8.651, 0.329, 11.405], [8.837, 1.728, 7.557], [5.156, 6.067, 6.217], [8.263, 9.516, 9.113], [6.666, 4.734, 7.957], [5.213, 7.354, 9.414], [9.518, 0.999, 16.402], [4.788, 8.552, 5.67], [3.096, 3.87, 14.816], [4.526, 6.248, 10.454], [4.737, 2.256, 7.437], [6.307, 0.902, 10.164], [1.644, 3.34, 8.968], [6.424, 5.077, 6.363], [5.202, 1.423, 11.281], [6.091, 2.168, 12.421], [3.006, 5.371, 12.642], [0.848, 3.65, 13.622], [8.926, 6.031, 8.227], [8.643, 1.626, 9.165], [3.774, 10.405, 6.943], [2.135, 4.762, 13.919], [8.982, 5.842, 11.339], [4.245, 7.67, 8.174], [7.83, 5.786, 5.862], [5.26, 8.713, 10.276], [1.404, 4.589, 6.726], [0.261, 9.402, 13.215], [0.603, 9.394, 14.808], [8.938, 6.659, 6.717], [8.978, 0.225, 6.945], [8.622, 2.86, 13.254], [2.813, 1.052, 9.024], [9.98, 6.784, 10.483], [2.426, 2.266, 10.07], [1.369, 1.619, 11.061], [3.422, 6.588, 11.639], [6.559, 8.775, 12.605], [8.029, 9.513, 7.503], [3.046, 10.34, 17.711], [9.613, 1.462, 23.119], [4.365, 9.295, 22.018], [0.867, 7.856, 23.542], [6.114, 1.46, 23.119], [9.416, 5.453, 19.36], [9.613, 6.711, 23.118], [2.266, 7.901, 17.13], [2.615, 8.179, 21.725], [7.863, 9.298, 22.021], [2.615, 6.708, 23.115], [4.358, 3.809, 19.798], [0.861, 5.416, 23.484], [0.864, 4.045, 22.016], [6.135, 1.421, 16.403], [7.859, 5.418, 23.491], [2.603, 4.874, 19.249], [0.855, 9.414, 19.743], [7.865, 2.61, 23.545], [4.279, 2.388, 16.991], [6.115, 2.931, 21.73], [6.877, 3.398, 17.51], [7.866, 7.86, 23.546], [4.364, 7.856, 23.544], [7.863, 4.048, 22.019], [9.91, 0.306, 17.847], [3.84, 8.992, 16.087], [6.139, 9.575, 19.163], [0.696, 4.43, 19.867], [2.614, 2.928, 21.724], [4.362, 2.607, 23.544], [0.857, 6.558, 16.589], [7.859, 0.169, 23.494], [9.602, 0.209, 21.534], [10.25, 7.206, 18.556], [5.057, 7.471, 15.523], [0.867, 2.607, 23.543], [2.61, 0.204, 21.533], [2.628, 8.654, 19.038], [8.028, 9.372, 19.932], [7.978, 0.686, 16.14], [6.236, 4.49, 19.1], [6.667, 2.838, 14.986], [2.254, 9.337, 14.811], [9.721, 5.116, 17.352], [0.865, 9.295, 22.017], [9.613, 8.183, 21.73], [6.11, 0.208, 21.534], [0.861, 0.166, 23.486], [4.364, 4.046, 22.017], [2.611, 5.454, 21.532], [5.906, 0.846, 18.423], [8.081, 3.993, 19.909], [6.114, 6.708, 23.118], [6.108, 5.457, 21.532], [6.269, 7.039, 17.187], [2.059, 2.365, 18.7], [9.813, 2.588, 16.426], [4.365, 0.165, 23.489], [1.975, 5.013, 17.368], [6.115, 8.181, 21.73], [4.254, 9.625, 19.958], [9.602, 5.458, 21.533], [8.378, 4.189, 16.252], [9.341, 8.955, 18.491], [9.614, 2.932, 21.73], [2.614, 1.459, 23.116], [3.765, 1.437, 18.612], [4.364, 5.414, 23.488], [4.94, 8.452, 17.933], [7.524, 8.675, 17.627], [2.876, 6.769, 19.398], [9.144, 8.712, 11.66], [5.013, 4.476, 15.71], [5.076, 10.481, 15.662], [7.444, 6.168, 18.8], [1.794, 2.921, 16.424], [7.117, 5.75, 15.904], [10.33, 1.174, 12.577], [1.462, 5.986, 14.762], [0.315, 1.305, 19.736], [6.725, 6.827, 13.794], [1.314, 0.013, 9.758], [9.282, 4.939, 14.619], [5.075, 5.533, 17.826], [6.424, 4.68, 13.266], [2.27, 8.958, 12.869]]}, "structure_after_r2SCAN": {"cell_angstrom": [10.5, 10.5, 29.0], "elements": "Si O O O O O O Si O Si O O Si O Si Si O O O O O O O Si O Si Si Si O Si O O Si O Si O O O Si Si O O O O O O Si Si O O O O O O Si Si O O O O O Si Si O O O O Si O Si O Si O Hf Hf O Hf Hf Hf O O Hf Hf O O Hf Hf O Hf O O O O O O O Hf O Hf Hf O O O Hf O O O O O O Hf O O Hf O O O Hf O O O Hf O O O Hf O Hf O O O O O O O Hf Hf O Hf Hf O O O O Ca Ca O O Ca O Ca O Ca Ca Li O O O Li", "tags": "000101010101000101100110101010011100000101101001111000110010110010111110122221212221221211212122211112212211221111111222222112211121212112212111111111111111111", "positions_angstrom": [[4.192, 7.309, 6.576], [10.113, 2.678, 7.252], [5.676, 0.878, 5.454], [8.507, 6.68, 12.542], [7.445, 2.252, 6.96], [4.068, 7.883, 12.437], [2.158, 2.069, 6.731], [5.222, 9.018, 11.865], [2.629, 6.923, 6.349], [9.88, 4.039, 13.245], [1.363, 6.406, 8.677], [2.031, 7.143, 11.085], [7.486, 5.762, 8.911], [6.693, 7.176, 8.798], [5.198, 10.013, 6.274], [7.929, 0.443, 10.015], [8.448, 8.192, 6.71], [7.789, 5.278, 10.399], [10.598, 8.407, 16.038], [10.499, 6.681, 6.309], [5.989, 3.708, 5.587], [3.991, 2.393, 10.753], [0.731, 8.942, 9.726], [3.377, 1.341, 7.527], [0.369, 0.454, 15.255], [1.363, 6.176, 7.049], [7.031, 3.131, 13.295], [5.959, 2.256, 6.337], [4.583, 0.033, 11.946], [1.162, 3.162, 7.413], [6.44, 9.789, 7.295], [9.973, 4.628, 11.754], [0.911, 7.399, 9.895], [8.699, 0.307, 11.401], [8.837, 1.728, 7.557], [5.156, 6.067, 6.217], [8.263, 9.516, 9.113], [6.666, 4.734, 7.957], [5.213, 7.354, 9.414], [9.738, 0.991, 16.344], [4.788, 8.552, 5.67], [3.198, 3.825, 14.752], [4.529, 6.228, 10.418], [4.737, 2.256, 7.437], [6.333, 0.864, 10.157], [1.644, 3.34, 8.968], [6.424, 5.077, 6.363], [5.233, 1.396, 11.272], [6.155, 2.108, 12.401], [3.062, 5.33, 12.578], [0.959, 3.61, 13.498], [8.926, 6.031, 8.227], [8.643, 1.626, 9.165], [3.774, 10.405, 6.943], [2.221, 4.706, 13.861], [9.027, 5.846, 11.313], [4.245, 7.67, 8.174], [7.83, 5.786, 5.862], [5.256, 8.708, 10.274], [1.404, 4.589, 6.726], [0.271, 9.287, 13.321], [0.765, 9.372, 14.874], [8.938, 6.659, 6.717], [8.978, 0.225, 6.945], [8.731, 2.824, 13.085], [2.813, 1.052, 9.024], [9.97, 6.888, 10.501], [2.445, 2.268, 10.071], [1.388, 1.611, 11.054], [3.443, 6.571, 11.607], [6.607, 8.74, 12.564], [8.029, 9.513, 7.503], [3.36, 10.283, 17.637], [9.999, 1.365, 23.014], [4.751, 9.198, 21.913], [1.252, 7.759, 23.438], [6.5, 1.363, 23.015], [9.797, 5.362, 19.283], [9.999, 6.614, 23.013], [2.553, 7.842, 17.095], [3.001, 8.082, 21.621], [8.249, 9.201, 21.916], [3.0, 6.611, 23.01], [4.713, 3.646, 19.707], [1.246, 5.319, 23.38], [1.25, 3.948, 21.912], [6.384, 1.319, 16.27], [8.245, 5.321, 23.386], [3.02, 4.84, 19.162], [1.22, 9.353, 19.639], [8.251, 2.513, 23.44], [4.557, 2.327, 16.879], [6.5, 2.834, 21.625], [7.158, 3.303, 17.424], [8.251, 7.762, 23.441], [4.749, 7.76, 23.439], [8.248, 3.951, 21.914], [10.122, 0.31, 17.788], [4.057, 8.934, 16.008], [6.498, 9.506, 19.051], [1.086, 4.395, 19.747], [3.0, 2.831, 21.619], [4.748, 2.51, 23.439], [1.151, 6.487, 16.606], [8.245, 0.072, 23.389], [9.988, 0.112, 21.429], [10.565, 7.125, 18.521], [5.206, 7.366, 15.476], [1.252, 2.51, 23.438], [2.995, 0.107, 21.428], [2.995, 8.607, 18.972], [8.401, 9.276, 19.79], [8.238, 0.59, 15.983], [6.591, 4.374, 19.025], [6.867, 2.782, 14.906], [2.396, 9.214, 14.771], [10.055, 5.068, 17.24], [1.25, 9.198, 21.912], [9.998, 8.086, 21.625], [6.495, 0.111, 21.429], [1.246, 0.069, 23.382], [4.75, 3.949, 21.912], [2.996, 5.357, 21.427], [6.212, 0.762, 18.286], [8.456, 3.904, 19.806], [6.5, 6.611, 23.014], [6.494, 5.36, 21.427], [6.467, 6.941, 17.132], [2.358, 2.279, 18.608], [9.992, 2.579, 16.351], [4.75, 0.068, 23.384], [2.321, 4.99, 17.294], [6.501, 8.084, 21.625], [4.639, 9.551, 19.876], [9.987, 5.361, 21.428], [8.596, 4.207, 16.205], [9.648, 8.86, 18.24], [9.999, 2.835, 21.625], [3.0, 1.362, 23.012], [4.081, 1.4, 18.523], [4.749, 5.318, 23.383], [5.206, 8.402, 17.84], [7.783, 8.56, 17.511], [3.267, 6.716, 19.316], [9.022, 8.688, 11.848], [5.143, 4.362, 15.694], [5.307, 10.404, 15.518], [7.759, 6.035, 18.64], [1.957, 2.876, 16.405], [7.264, 5.683, 15.797], [10.409, 1.093, 12.595], [1.562, 5.935, 14.717], [0.625, 1.174, 19.651], [6.67, 6.732, 13.719], [1.314, 0.057, 9.742], [9.402, 4.844, 14.513], [5.317, 5.418, 17.824], [6.496, 4.605, 13.175], [2.173, 8.712, 12.826]]}, "run_times": ["melt and quench of 2 cells with the learned potential PET-MAD, 64 runs (159 atoms): 1,928 to 5,851 s each on 4 vCPUs (AMD EPYC, Intel Xeon).", "r²SCAN relaxation, 124 runs (159 atoms): 124 to 1,254 s each on 16 vCPUs (AMD EPYC, Intel Xeon).", "HSE06 single point, 4 runs (159 atoms): 362 to 1,818 s each on 16 vCPUs (AMD EPYC, Intel Xeon)."]}